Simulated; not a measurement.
{"formula": "NaCuNpBr6", "space_group": "P-31c", "property": "magnetic ground state among collinear orders", "method": {"name": "r²SCAN+U+rVV10 (U = 3 eV on Cu)", "program": "dft", "known_error": "It can choose the wrong order, or give one to a crystal that really has none, and on three antiferromagnets of divalent Cu in our tests, r²SCAN with a U made the strongest coupling 1.3 to 1.9 times the measured one."}, "notes": ["The moments are spins alone, and a site's is that within a sphere whose radius is about 0.4 of its atom's shortest bond.", "A partly filled 5f shell has several states in r²SCAN, and a calculation can end in one that is up to 0.1 eV per atom above the lowest, with another gap and another ranking of the magnetic orders.", "The moments on neptunium are the spins alone, without the orbital moment, which opposes the spin and is usually as large or larger. The real moments on neptunium, and their order, may be quite different, or they may vanish.", "r²SCAN puts the filled 5f levels of neptunium too high and the empty ones too low, so the real gap may be much wider than r²SCAN's, as it was by 1.5 to 2 eV in our tests of three dioxides."], "caution": "Some of these results are doubtful; see the notes after them.", "values": {"magnetic_order": "ferromagnetic", "kind_of_order_is_decided_in_this_method": false, "net_moment_μB_per_formula_unit": 3.0, "magnetisation_T": 0.13, "site_moments_μB": {"Np": 2.99}, "list_of_orders": [{"order": "spins opposed in none of the Np–Np pairs at 6.82 Å and all at 7.63 Å", "energy_meV_per_magnetic_atom": 0.0}, {"order": "parallel spins", "energy_meV_per_magnetic_atom": 0}, {"order": "spins opposed in 2/3 of the Np–Np pairs at 6.82 Å and 1/3 at 7.63 Å", "energy_meV_per_magnetic_atom": 0.1}, {"order": "spins opposed in 2/3 of the Np–Np pairs at 6.82 Å and 2/3 at 7.63 Å", "energy_meV_per_magnetic_atom": 0.1}]}, "structure": {"cell": {"a": 6.817, "c": 13.062}, "sites": [["Na", "2b", 0, 0, 0], ["Cu", "2c", "1/3", "2/3", 0.25], ["Np", "2d", "2/3", "1/3", 0.25], ["Br", "12i", 0.0098, 0.3546, 0.1288]], "relaxed_in": "r²SCAN+U+rVV10 (U = 3 eV on Cu)", "starting_structure": "a calculated one from the Alexandria database"}, "ground_state": {"method": "r²SCAN+U+rVV10", "program": "dft", "energy_above_hull_meV_per_atom": 22}, "notes_on_the_results": {"notes": ["By their coarse meshes of k-points, the list's energies can be several meV off.", "The lowest orders that were compared lie within 1 meV per magnetic atom of each other, so in this method the crystal would order only below about 10 K, if at all, unless other pairs of spins couple more strongly.", "The magnetic order is undecided, since the lowest states are too close to rank with confidence. One of them has opposed spins and no net moment, and the values are for another.", "This is the lowest state found from seven collinear starts. The list's distances and energies, per Np, are from rougher runs with fewer k-points, on the structure relaxed from parallel spins. With the full k-points, and relaxed only where that promised a gain, the best other state lies within 0.1 meV per Np of it. The gap depends on the order: in r²SCAN+U+rVV10 and on the same k-points, another state, with opposed spins and no net moment, has a gap that is 0.07 eV wider. The list leaves out further states, from +0.2 up.", "Its bands and formation energy have no values with spin–orbit coupling, since the further runs for that didn't find the crystal's gap again, even without the coupling.", "The sizes of their spin moments in μB with the coupling, and in brackets without it, are: Np 2.83 (3.14), net 2.88 (3.00) per formula unit."]}}